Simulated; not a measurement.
{"formula": "K2ReI2Cl4", "space_group": "I4/mmm", "property": "refractive index and optical absorption", "method": {"name": "r²SCAN+rVV10 by independent particles, moved to HSE06's gap, without excitons, local fields, phonons or spin–orbit coupling", "program": "dft", "known_error": "We have no test on magnets, and in our tests on 54 other crystals with direct gaps over 1.2 eV, it missed the refractive index measured below the gap by 3% on average."}, "notes": ["In a magnet one shift for all transitions is crude, and those within an ion's own shell, which colour many such crystals, are missing. If p, d or f levels of Re and I form a band edge, spin–orbit coupling mixes them, which can brighten a weak or forbidden transition, though not one that parity forbids.", "Spin–orbit coupling, which is left out, may change the gap and this spectrum.", "The onsets share the error of HSE06's gap. In our one test on a magnet of a 4d or 5d metal HSE06's gap was about 2 eV wider than the measured one, and in 44 magnetic insulators of 3d metals it missed by 0.7 eV on average.", "The remaining notes are on the crystal's structure and ground state.", "Without a U, the gap in r²SCAN+rVV10 of a compound with moments on an open d shell can be several times too narrow.", "With spin–orbit coupling a gap in r²SCAN+rVV10 is usually too narrow, so it needn't be nearer the real one than the gap without.", "The magnetic orders were compared without spin–orbit coupling, which is strong on Re, and can change which is lowest.", "r²SCAN+rVV10 can choose the wrong magnetic order, or give one to a crystal that really has none."], "structure": {"cell": {"a": 7.217, "c": 10.56}, "sites": [["K", "4d", 0, 0.5, 0.25], ["Re", "2a", 0, 0, 0], ["I", "4e", 0, 0, 0.2587], ["Cl", "8h", 0.2311, 0.2311, 0]], "relaxed_in": "r²SCAN+rVV10", "starting_structure": "a calculated one from the Alexandria database"}, "values": {"refractive_index_at_long_wavelengths": 1.97, "electronic_permittivity": 3.87, "refractive_index_at_589_nm": 2.07, "refractive_index_at_589_nm_by_polarisation": {"across c": 1.99, "along c": 2.21}, "birefringence_at_long_wavelengths": 0.168, "birefringence_at_589_nm": 0.224, "abbe_number": 11, "onset_of_direct_absorption_at_1_per_μm_eV": 3.1, "onset_above_band_gap_eV": 0.27, "onset_of_direct_absorption_at_10_per_μm_eV": 3.14, "direct_absorption_at_589_nm_per_μm": 0, "efficiency_of_an_ideal_solar_cell_0.5_μm_thick_by_direct_absorption_percent": 2.7}, "ground_state": {"method": "r²SCAN+rVV10", "program": "dft", "energy_above_hull_meV_per_atom": 30, "magnetic_order": "antiferromagnetic"}, "notes_on_the_results": {"notes": ["Every transition is moved up by 1.08 eV, which makes the least direct gap 2.95 eV, as in HSE06. The band gap in HSE06 is 2.83 eV, and without phonons nothing is absorbed between the two.", "The transition across r²SCAN+rVV10's least direct gap is forbidden or nearly so: its Kane energy 2|p|²/m is under 0.01 eV. The first transition at that point whose mean Kane energy is 1 eV or more lies 2.42 eV higher.", "The polarisations' onsets lie close together: their spread, from where one reaches 1 per μm to where all do, is 0.03 eV.", "Up to 10 eV, the mean ε₂, smoothed by 0.1 eV, has 5 peaks, of which the lowest in energy and the most prominent are 2.7 at 3.2 eV, 2.5 at 3.9 eV, 4.6 at 5.3 eV and 4.4 at 9.2 eV.", "Sunlight (AM1.5G) offers 2.8 mA/cm² above the band gap of 2.83 eV, of which a film 500 nm thick on a mirror, with no reflection at its front, absorbs 1.2 by direct transitions. With only the radiative loss of a perfect absorber with that gap, a film's efficiency would be 2.7%."]}, "run_times": {"this_property": ["HSE06 single point with band energies (18 atoms, 18 k-points, bands at 5 k-points, spin-polarised): 64 s on 16 vCPUs (Intel Xeon).", "r²SCAN+rVV10 single point with independent-particle optics (18 atoms, 72 k-points, 201 bands, k·p interpolation between the k-points, spin-polarised): 85 s on 16 vCPUs (Intel Xeon).", "r²SCAN+rVV10 single point with independent-particle optics (18 atoms, 72 k-points, 1 k-point for the optics, 45 empty bands, spin-polarised): 47 s on 16 vCPUs (Intel Xeon).", "Together these used 52 vCPU-minutes."]}}